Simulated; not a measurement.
{"material": "amorphous B₅₈H₃₃Si₉ at 1.526 g/cm³", "family": "covalent amorphous films", "design": {"base": "B", "second": "Si", "second_percent": 9, "third": "H", "third_percent": 33, "fourth": null, "fourth_percent": 0, "packing": 74}, "nominal_atomic_percent": {"B": 58.0, "H": 33.0, "Si": 9.0}, "method": "One cell of this glass, which learned potentials quenched from the melt and DFT then relaxed. One cell's values scatter about the glass's. Springs hindered gas molecules from forming while it was hot, and where there is Si they also hinder any O from bonding to C or H. The density is an input. So fast a quench leaves far more dangling bonds than a real film has, and the composition may really crystallise or unmix. VASP then calculated the cells in r²SCAN+rVV10 at one k-point, without spin. A cell counts as relaxed if no force is over 0.15 eV/Å. A learned potential proposes how the ions follow a strain or a field, and directions in which it slides are pinned. That can leave one cell's modulus a fifth too high. The moduli are Voigt's averages, an upper bound. Neighbours are counted within 0.4 Å of the sum of their covalent radii but not across four-membered rings, and their means are over the atoms other than hydrogen. The mean bond length averages each kind of bond's median, and leaves out bonds to hydrogen. The formation energy is from the elements' crystals and molecules, whose runs had their own cutoff and k-meshes, with no correction. The electrons' responses are plain r²SCAN's. The spectrum is of independent electrons on a finer mesh, with the empty bands raised by HSE06's shift. The index is at 633 nm, from ε∞ in a finite field, with that spectrum's dispersion. A defect's absorption can pull a cell's index below √ε∞.", "check_against_measurements": {"summary": "Against measurements on deposited films, at their measured densities, this method's mean error, and its root-mean-square error in a change, were: Young's modulus 15% high and 31% (9 cases, and 4 with no value); index 31% high and 76% (10 cases, and 7 with no value); dielectric constant κ 4% low and 23% (13 cases, and 1 with no value). Over amorphous materials of all sorts, they were 1% high and 2% for 50 bond lengths, and 1% high and 13% for 53 coordination numbers. The index did no better than predicting no change. No formation energy or thermal conductivity was compared.", "properties": {"Young's modulus": {"bar": "missed, with an error in a change of 31%, against a bar of 22% and 143% for predicting no change", "least_change_taken_as_resolved": "37%"}, "dielectric constant κ": {"bar": "missed, with an error in a change of 23%, against a bar of 15% and 40% for predicting no change", "least_change_taken_as_resolved": "27%"}, "mean bond length": {"bar": "missed, with an error in a change of 2.7% among films, against a bar of 2% and 22% for predicting no change", "least_change_taken_as_resolved": "4%"}, "mean coordination number": {"bar": "missed, with an error in a change of 13% (15% among films), against a bar of 10% and 69% for predicting no change", "least_change_taken_as_resolved": "17%"}}, "failed": {"refractive index": "an error in a change of 76%, against a bar of 3.5% and 18% for predicting no change"}}, "atoms_in_the_cell": {"B": 77, "H": 43, "Si": 12}, "density_g_per_cm3": 1.526, "youngs_modulus_gpa": 71.385, "mean_coordination": 5.708, "mean_bond_length_angstrom": 1.849, "formation_energy_ev_per_atom": 0.068, "pressure_gpa": -1.77, "bulk_modulus_gpa": 38.784, "shear_modulus_gpa": 29.912, "hse06_gap_between_levels_at_gamma_ev": 0.512, "failures": ["It gave no response to a field. Its gap in r²SCAN is under 0.25 eV, which is too narrow for a finite field."], "structure_from_the_learned_potential": {"cubic_cell_side_angstrom": 10.969, "positions_angstrom": {"B": [[9.937, 0.928, 9.528], [7.379, 0.926, 0.832], [7.826, 8.999, 3.014], [2.124, 0.694, 2.132], [6.926, 1.924, 10.284], [0.119, 8.604, 4.258], [10.171, 10.213, 4.384], [1.784, 3.098, 6.172], [4.555, 7.315, 8.939], [2.237, 9.195, 0.18], [3.821, 6.105, 9.972], [6.6, 2.466, 1.024], [3.622, 6.575, 0.658], [4.61, 1.811, 7.577], [9.083, 0.772, 1.444], [3.404, 9.972, 8.46], [2.548, 4.514, 5.495], [5.628, 2.83, 6.513], [1.204, 2.148, 1.971], [2.2, 6.274, 10.595], [2.615, 2.918, 4.511], [2.029, 9.02, 9.047], [5.418, 3.742, 4.865], [4.343, 3.488, 7.638], [7.964, 3.179, 9.487], [4.267, 4.617, 6.139], [10.114, 8.831, 5.658], [9.344, 8.695, 1.964], [3.449, 8.345, 8.033], [7.015, 3.659, 10.826], [5.625, 1.999, 4.824], [2.538, 7.076, 8.98], [4.903, 9.111, 8.697], [4.476, 10.442, 9.741], [9.672, 7.323, 4.585], [7.914, 2.068, 2.1], [3.931, 8.353, 0.886], [9.22, 10.367, 2.642], [3.165, 0.129, 3.433], [2.265, 1.52, 5.687], [10.71, 1.995, 1.145], [8.769, 7.367, 2.92], [2.825, 4.074, 7.152], [8.288, 10.5, 4.066], [2.112, 3.566, 1.685], [9.285, 2.94, 1.33], [10.461, 7.691, 2.929], [3.707, 2.506, 10.554], [8.76, 4.057, 10.887], [1.63, 1.513, 3.607], [1.443, 7.802, 10.283], [2.721, 10.507, 9.957], [8.776, 9.951, 5.651], [1.4, 3.239, 3.266], [2.818, 2.015, 1.076], [2.218, 7.558, 0.855], [5.143, 9.057, 10.567], [0.11, 1.942, 10.377], [8.495, 8.217, 5.792], [10.326, 0.574, 0.208], [8.628, 0.328, 10.608], [7.765, 3.721, 1.488], [10.456, 3.406, 0.113], [3.529, 0.801, 6.606], [5.21, 0.986, 6.182], [3.833, 10.158, 0.36], [3.839, 4.269, 4.382], [3.912, 1.158, 4.802], [8.366, 1.54, 9.206], [2.831, 2.277, 7.371], [4.408, 2.753, 3.801], [3.767, 0.399, 1.678], [4.943, 7.226, 10.735], [7.812, 7.6, 4.318], [10.705, 9.421, 2.772], [7.406, 9.205, 4.826], [9.769, 2.758, 9.383]], "H": [[0.253, 7.805, 10.239], [0.619, 3.249, 6.344], [8.705, 10.72, 6.56], [2.896, 9.993, 3.798], [1.944, 6.519, 8.123], [0.401, 3.768, 3.647], [9.555, 3.852, 4.881], [8.295, 10.182, 10.372], [2.084, 1.932, 8.284], [6.174, 4.501, 10.538], [6.839, 9.109, 2.34], [4.727, 5.684, 6.379], [10.015, 6.255, 4.996], [8.008, 1.113, 8.156], [10.345, 0.202, 8.676], [5.953, 0.081, 6.348], [2.23, 4.721, 7.95], [8.97, 5.223, 10.767], [10.94, 10.447, 0.237], [3.358, 8.124, 6.869], [6.02, 6.837, 0.075], [6.723, 3.054, 6.903], [5.873, 9.233, 8.024], [7.49, 4.613, 2.217], [9.025, 2.436, 6.725], [6.266, 9.195, 10.922], [1.016, 9.279, 8.484], [7.607, 3.763, 8.516], [6.968, 6.764, 4.369], [8.37, 6.418, 2.333], [4.323, 8.494, 2.01], [6.698, 0.0, 1.163], [3.203, 10.656, 7.29], [6.357, 4.388, 4.528], [10.225, 3.336, 8.448], [9.25, 8.606, 0.78], [5.323, 6.751, 8.227], [10.835, 8.8, 6.601], [8.204, 7.671, 6.806], [1.803, 5.421, 5.267], [6.256, 9.4, 5.087], [3.931, 5.832, 1.572], [1.262, 8.462, 4.571]], "Si": [[5.135, 1.341, 9.514], [0.99, 6.609, 2.137], [7.585, 1.469, 4.017], [4.69, 2.384, 1.75], [1.032, 4.798, 0.497], [4.185, 4.154, 9.556], [9.372, 2.434, 5.292], [2.071, 1.48, 10.047], [5.218, 0.408, 3.182], [1.044, 10.136, 1.491], [2.61, 5.035, 2.923], [0.219, 0.938, 4.888]]}}, "structure_relaxed_by_dft": {"cubic_cell_side_angstrom": 10.969, "positions_angstrom": {"B": [[9.906, 0.949, 9.508], [7.411, 0.934, 0.82], [7.864, 8.954, 3.059], [2.119, 0.75, 2.054], [6.899, 1.926, 10.28], [0.142, 8.623, 4.317], [10.196, 10.218, 4.441], [1.76, 3.13, 6.209], [4.391, 7.16, 8.721], [2.184, 9.194, 0.16], [3.811, 6.075, 9.903], [6.603, 2.451, 1.025], [3.626, 6.584, 0.555], [4.649, 1.8, 7.59], [9.077, 0.712, 1.438], [3.433, 9.917, 8.527], [2.532, 4.507, 5.485], [5.685, 2.705, 6.477], [1.155, 2.187, 1.97], [2.18, 6.278, 10.52], [2.635, 2.829, 4.564], [2.005, 9.032, 9.032], [5.403, 3.745, 4.941], [4.369, 3.482, 7.603], [7.897, 3.18, 9.456], [4.236, 4.66, 6.082], [10.16, 8.832, 5.7], [9.413, 8.699, 1.988], [3.447, 8.351, 7.978], [6.977, 3.674, 10.796], [5.648, 2.007, 4.786], [2.474, 7.089, 8.902], [4.948, 8.911, 8.895], [4.511, 10.411, 9.786], [9.734, 7.339, 4.621], [7.967, 2.105, 2.1], [3.925, 8.339, 0.866], [9.21, 10.35, 2.672], [3.024, 0.196, 3.462], [2.098, 1.481, 5.904], [10.668, 2.024, 1.116], [8.827, 7.357, 2.959], [2.884, 4.14, 7.139], [8.297, 10.494, 4.086], [2.036, 3.633, 1.724], [9.283, 3.024, 1.275], [10.528, 7.729, 2.945], [3.791, 2.496, 10.605], [8.726, 4.106, 10.826], [1.608, 1.511, 3.554], [1.436, 7.811, 10.23], [2.738, 10.478, 9.977], [8.782, 9.944, 5.699], [1.406, 3.22, 3.313], [2.802, 2.117, 1.058], [2.226, 7.546, 0.794], [5.143, 9.132, 10.736], [0.091, 1.968, 10.356], [8.53, 8.227, 5.845], [10.303, 0.593, 0.2], [8.632, 0.32, 10.585], [7.735, 3.728, 1.438], [10.458, 3.459, 0.072], [3.487, 0.805, 6.606], [5.162, 0.961, 6.16], [3.797, 10.13, 0.392], [3.838, 4.257, 4.368], [3.858, 1.188, 4.776], [8.341, 1.558, 9.189], [2.874, 2.332, 7.394], [4.379, 2.734, 3.841], [3.762, 0.367, 1.698], [4.94, 7.312, 10.5], [7.886, 7.575, 4.343], [10.744, 9.448, 2.8], [7.443, 9.18, 4.88], [9.724, 2.824, 9.412]], "H": [[0.243, 7.798, 10.192], [0.609, 3.366, 6.39], [8.659, 10.696, 6.616], [2.687, 10.056, 3.796], [1.825, 6.586, 8.045], [0.495, 3.863, 3.745], [9.55, 3.825, 4.802], [8.312, 10.177, 10.312], [2.173, 2.076, 8.44], [6.103, 4.507, 10.529], [6.892, 9.015, 2.363], [4.677, 5.742, 6.269], [10.098, 6.275, 5.026], [7.988, 1.139, 8.131], [10.336, 0.253, 8.64], [5.821, 10.953, 6.302], [2.325, 4.818, 7.938], [8.895, 5.279, 10.708], [10.963, 10.5, 0.225], [3.422, 8.262, 6.788], [6.026, 6.881, 10.732], [6.779, 2.912, 6.874], [5.949, 9.014, 8.258], [7.54, 4.65, 2.16], [9.092, 2.47, 6.722], [6.239, 9.261, 0.202], [1.033, 9.356, 8.427], [7.538, 3.751, 8.48], [7.049, 6.73, 4.444], [8.487, 6.409, 2.328], [4.322, 8.362, 2.002], [6.749, 0.016, 1.205], [3.268, 10.652, 7.316], [6.335, 4.392, 4.576], [10.15, 3.433, 8.482], [9.326, 8.613, 0.803], [5.065, 6.582, 7.936], [10.842, 8.806, 6.675], [8.211, 7.703, 6.865], [1.768, 5.399, 5.245], [6.302, 9.327, 5.195], [3.959, 5.809, 1.467], [1.296, 8.488, 4.605]], "Si": [[5.142, 1.291, 9.501], [1.018, 6.662, 2.134], [7.578, 1.454, 4.015], [4.744, 2.235, 1.818], [0.985, 4.865, 0.488], [4.257, 4.168, 9.531], [9.389, 2.418, 5.272], [2.058, 1.426, 10.043], [5.111, 10.875, 3.253], [1.05, 10.129, 1.493], [2.668, 5.143, 2.932], [0.278, 0.924, 4.962]]}}, "run_times": ["melt and quenches on learned NEPs in LAMMPS, and an anneal on PET-MAD-S 1.6, 6 runs (127 to 132 atoms): 6,741 to 9,140 s each on 4 vCPUs (AMD EPYC).", "r²SCAN+rVV10 relaxation in VASP, 5 runs (127 to 132 atoms): 576 to 1,699 s each on 16 vCPUs (AMD EPYC, Intel Xeon).", "r²SCAN response to a field in VASP, 2 runs (127 to 130 atoms): 792 to 931 s each on 16 vCPUs (AMD EPYC).", "r²SCAN+rVV10 force constants in VASP, with no result: 570 s on 16 vCPUs (AMD EPYC).", "r²SCAN+rVV10 elastic constants in VASP, 5 runs (127 to 132 atoms): 668 to 1,396 s each on 16 vCPUs (AMD EPYC, Intel Xeon).", "HSE06 levels in VASP, 3 runs (127 to 132 atoms): 59 to 90 s each on 16 vCPUs (AMD EPYC).", "r²SCAN optical spectrum in VASP, 3 runs (127 to 132 atoms): 231 to 292 s each on 16 vCPUs (AMD EPYC).", "r²SCAN response to a field in VASP (again, by damped steps, as the Born charges had missed their sum rule) (130 atoms): 2,049 s on 16 vCPUs (AMD EPYC).", "r²SCAN+rVV10 force constants in VASP (130 atoms): 1,176 s on 16 vCPUs (Intel Xeon).", "r²SCAN response to a field in VASP, with no result: 66 s on 16 vCPUs (AMD EPYC)."]}